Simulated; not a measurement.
{"formula": "AgAlCl4", "space_group": "I-4", "property": "refractive index and optical absorption", "method": {"name": "r²SCAN+rVV10 by independent particles, moved to HSE06's gap, without excitons, local fields, phonons or spin–orbit coupling", "program": "dft", "known_error": "In our tests on 54 crystals with direct gaps over 1.2 eV, it missed the refractive index measured below the gap by 3% on average, while Abbe numbers were about a quarter too high, and absorption near the edge was often only half the measured."}, "notes": ["The onsets rest on HSE06's gap, which is too narrow in such halides, and leave out excitons, which lower a real edge and so take back part of that error. In our tests on five, that gap lay from 1.5 eV under the measured edge of absorption to 0.3 above it.", "The remaining notes are on the crystal's structure and ground state.", "r²SCAN+rVV10 puts Cu's and Ag's filled d levels too high, so such a compound's gap is typically 1 to 2 eV too narrow, and can close."], "caution": "Some of these results are doubtful; see the notes after them.", "values": {"refractive_index_at_long_wavelengths": 1.7, "electronic_permittivity": 2.89, "refractive_index_at_589_nm": 1.72, "birefringence_at_long_wavelengths": 0.007, "birefringence_at_589_nm": 0.007, "abbe_number": 45, "onset_of_direct_absorption_at_1_per_μm_eV": 5.37, "onset_above_band_gap_eV": 0.21, "onset_of_direct_absorption_at_10_per_μm_eV": 6.55, "direct_absorption_at_589_nm_per_μm": 0, "efficiency_of_an_ideal_solar_cell_0.5_μm_thick_by_direct_absorption_percent": 0.0}, "structure": {"cell": {"a": 5.56, "c": 10.304}, "sites": [["Ag", "2a", 0, 0, 0], ["Al", "2c", 0, 0.5, 0.25], ["Cl", "8g", 0.1994, 0.2487, 0.3664]], "relaxed_in": "r²SCAN+rVV10", "starting_structure": "a calculated one, made by putting other elements into a structure from the Materials Project or the Crystallography Open Database and relaxing it with the learned potential PET-OMat"}, "ground_state": {"method": "r²SCAN+rVV10", "program": "dft", "energy_above_hull_meV_per_atom": 14, "magnetic_order": "none"}, "notes_on_the_results": {"notes": ["Every transition is moved up by 1.08 eV, which makes the least direct gap 5.32 eV, as in HSE06. The band gap in HSE06 is 5.17 eV, and without phonons nothing is absorbed between the two.", "The transition across r²SCAN+rVV10's least direct gap, at Γ, is allowed: its Kane energy 2|p|²/m is 1.79 eV, as a mean over polarisations (2.7 across c and 0.00 along c). That is summed over the 2 transitions within about 0.03 eV of the lowest.", "Some polarisation reaches 1 per μm at 5.35 eV, and at 5.47 eV all of them do, a spread of 0.12 eV. By axis, it is first reached at 5.35 eV across c and 5.47 eV along c.", "Up to 12 eV, the mean ε₂, smoothed by 0.1 eV, has peaks of 1.6 at 6.8 eV, 4.2 at 9.4 eV and 4.8 at 11.2 eV.", "Spin–orbit coupling, which is left out, narrows the band gap by 0.06 eV, and may move the onsets by as much.", "The remaining notes are on the crystal's structure and ground state.", "The crystal lies 14 meV per atom above another structure of this formula, one from our own calculations in space group P2_1/c."]}, "run_times": {"this_property": ["HSE06 single point with band energies (6 atoms, 32 k-points, bands at 2 k-points): 7 s on 16 vCPUs (AMD EPYC 9R45).", "r²SCAN+rVV10 single point with independent-particle optics (6 atoms, 5×5×5 k-mesh, 55 bands, k·p interpolation between the k-points): 12 s on 4 vCPUs (AMD EPYC).", "r²SCAN+rVV10 single point with independent-particle optics (6 atoms, 5×5×5 k-mesh, 1 k-point for the optics, 15 empty bands): 22 s on 4 vCPUs (AMD EPYC).", "Together these used 4.1 vCPU-minutes."]}}